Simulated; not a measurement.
{"formula": "MnSnVF6", "space_group": "P-31c", "property": "magnetic ground state among collinear orders", "method": {"name": "r²SCAN+U (U = 1.7 eV on Mn and 1 eV on V)", "program": "dft", "known_error": "On oxides and halides with a U in our tests, it told rightly whether a magnet has a net moment or is an antiferromagnet in 158 of 184, missed measured ordered moments by 0.3 μB on average, and gave an order to 10 of 11 that really have none. Its competing phases and elements may have used one too. Put on one zero, their energies agreed within 0.13 meV per atom in nine of ten, but about one magnetic run in fifty ended in another state."}, "notes": ["The moments are spins alone, and a site's is that within a sphere whose radius is about 0.4 of its atom's shortest bond.", "The values with spin–orbit coupling rest on a further run, with no atom moved and the spins started along c. All the others leave it out.", "In our tests on five chlorides and bromides, the gap in r²SCAN with a U was up to 1.5 eV too narrow. We have tested no fluoride, whose gap may be several eV too narrow."], "caution": "Some of these results are doubtful; see the notes after them.", "values": {"magnetic_order": "ferrimagnetic", "kind_of_order_is_decided_in_this_method": false, "net_moment_μB_per_formula_unit": 2.0, "magnetisation_T": 0.17, "site_moments_μB": {"Mn": 4.27, "V": -2.28}, "with_spin_orbit": {"sizes_of_spin_moments_μB": {"Mn": 4.27, "V": 2.28}, "net_spin_moment_μB_per_formula_unit": 2.0}, "without_it_on_the_same_k_points": {"sizes_of_spin_moments_μB": {"Mn": 4.27, "V": 2.28}, "net_spin_moment_μB_per_formula_unit": 2.0}, "list_of_orders": [{"order": "the ground state's order (spins opposed in all of the Mn–V pairs at 3.21 Å and all at 5.00 Å)", "energy_meV_per_magnetic_atom": -4.4}, {"order": "spins opposed in all of the Mn–V pairs at 3.21 Å and half at 5.00 Å", "energy_meV_per_magnetic_atom": -4.3}, {"order": "spins opposed in all of the Mn–V pairs at 3.21 Å and none at 5.00 Å", "energy_meV_per_magnetic_atom": -4.3}, {"order": "spins opposed in 2/3 of the Mn–V pairs at 3.21 Å and all at 5.00 Å", "energy_meV_per_magnetic_atom": -2.9}, {"order": "parallel spins", "energy_meV_per_magnetic_atom": 0}]}, "structure": {"cell": {"a": 5.51, "c": 10.173}, "sites": [["Mn", "2c", "1/3", "2/3", 0.25], ["Sn", "2b", 0, 0, 0], ["V", "2d", "2/3", "1/3", 0.25], ["F", "12i", 0.0049, 0.3569, 0.6395]], "relaxed_in": "r²SCAN+U (U = 1.7 eV on Mn and 1 eV on V)", "starting_structure": "a calculated one from the Alexandria database"}, "ground_state": {"method": "r²SCAN+U", "program": "dft", "energy_above_hull_meV_per_atom": 83}, "notes_on_the_results": {"notes": ["By their coarse meshes of k-points, the list's energies can be several meV off.", "The magnetic order is undecided, since the lowest states are too close to rank with confidence. One of them has opposed spins and no net moment, and the values are for another. Spins are opposed in all of the Mn–V pairs at 3.18 Å.", "This is the lowest state found from 14 collinear starts. The list's distances and energies, per Mn or V atom, are from rougher runs with fewer k-points, on the structure relaxed from parallel spins. With the two compared states relaxed and with the full k-points, this state lies 6.2 meV per Mn or V atom below parallel spins. The gap depends on the order: in r²SCAN+U and on the same k-points, another state, with opposed spins and no net moment, has a gap that is 0.11 eV wider. The list leaves out further states, from −2.8 up."]}}